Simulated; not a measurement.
{"formula": "Ce2InS5", "space_group": "Pbam", "property": "relaxed structure and formation energy", "method": {"name": "r²SCAN", "program": "dft", "known_error": "On compounds other than oxides and halides in our tests, it missed measured formation enthalpies by 0.06 eV per atom and volumes by 1.6% on average. Its competing phases and elements may have used any of our builds. Put on one zero, their energies agreed within 0.13 meV per atom in nine of ten, but about one magnetic run in fifty ended in another state."}, "notes": ["A learned potential took the relaxation's first steps, and DFT finished it. No distortion of lower symmetry was looked for, except any that an order of spins or orbitals brings, so the crystal may be unstable against one.", "The hull is built from a list of measured and predicted phases of these elements, in the same method. Most of those were relaxed by a learned potential and then loosely by DFT, which in a few left the potential's cell as it was.", "The states at the Fermi level are averaged over about 0.1 eV.", "A label such as S1 counts that element's sites, in the structure's order.", "The formation energy is relative to fcc Ce, tetragonal In and orthorhombic S₈.", "Our list of phases has no other structure of this formula, so none was compared.", "r²SCAN leaves the 4f electron of trivalent Ce at the Fermi level, which can make an insulator a metal. A partly filled 4f shell has several states in r²SCAN, and a calculation can end in one that is up to 0.1 eV per atom above the lowest.", "r²SCAN can give a metal moments that are too large, or that the real one lacks, and can choose the wrong order.", "The moment on Ce is the spin alone, without the orbital moment, which opposes the spin and is usually larger."], "caution": "Some of these results are doubtful; see the notes after them.", "structure": {"cell": {"a": 7.701, "b": 11.579, "c": 3.919}, "sites": [["Ce", "4g", 0.0288, 0.3243, 0], ["In", "2b", 0, 0, 0.5], ["S", "2d", 0, 0.5, 0.5], ["S", "4g", 0.1707, 0.0943, 0], ["S", "4h", 0.18, 0.8029, 0.5]], "relaxed_in": "r²SCAN", "before_relaxation": {"source": "a calculated one from the Alexandria database", "space_group": "Pbam", "cell": {"a": 7.669, "b": 11.564, "c": 3.931}, "sites": [["Ce", "4g", 0.0315, 0.3254, 0], ["In", "2b", 0, 0, 0.5], ["S", "2d", 0, 0.5, 0.5], ["S", "4g", 0.1731, 0.0941, 0], ["S", "4h", 0.1799, 0.8004, 0.5]]}}, "values": {"formation_energy_eV_per_atom": -1.752, "energy_above_hull_meV_per_atom": 32, "cohesive_energy_eV_per_atom": 4.89, "band_gap_eV": 0.0, "states_at_fermi_level_per_eV_per_atom": 0.84, "unenhanced_sommerfeld_coefficient_mJ_per_K2_per_mol_of_atoms": 1.97, "density_g_per_cm3": 5.28, "volume_Å3_per_atom": 21.84, "magnetic_order": "antiferromagnetic", "kind_of_order_is_decided_in_this_method": false, "net_moment_μB_per_formula_unit": 0.0, "dimensions_of_bonding": 3, "is_polar": false, "nearest_neighbours_Å": {"In–S": 2.6, "Ce–S": 2.83}, "neighbours": {"Ce": "8 S at 2.83 to 2.99 Å [1 more S at 3.89 Å]", "In": "6 S (4 at 2.60 and 2 at 2.67 Å) [InS₆ octahedron, angles 82 to 98°]", "S1": "4 Ce at 2.83 Å", "S2": "2 In at 2.60 Å (98° apart) and 2 Ce at 2.88 and 2.91 Å", "S3": "1 In at 2.67 Å and 4 Ce (2 at 2.93 and 2 at 2.99 Å)"}, "shortest_distances_of_other_pairs_Å": {"Ce–Ce": 3.92, "In–In": 3.92}, "lowest_mixture_of_other_formulas": [{"formula": "Ce3S5", "space_group": "Pnma", "share_of_atoms": 0.625, "formation_energy_eV_per_atom": -2.314, "structure_is_by_analogy": true}, {"formula": "In2S3", "space_group": "I4_1/amd", "share_of_atoms": 0.312, "formation_energy_eV_per_atom": -0.767, "structure_is_from": "the Materials Project"}, {"formula": "CeS3", "space_group": "P2_1/m", "share_of_atoms": 0.062, "formation_energy_eV_per_atom": -1.567, "structure_is_by_analogy": true}], "energy_above_that_mixture_meV_per_atom": 32}, "notes_on_the_results": {"notes": ["Through its 8 S, Ce shares faces with 4 Ce, edges with 1 Ce and 2 In, and corners with 6 Ce and 4 In. Through its 6 S, In shares edges with 4 Ce and 2 In, and corners with 8 Ce.", "The relaxed crystal is itself among the listed phases, one from Alexandria.", "The magnetic order is undecided, since the lowest states are too close to rank with confidence."]}, "run_times": {"relaxation_and_ground_state": ["The learned potential PET-MAD, first guess at the structure, which DFT may not use (16 atoms): 18 s on 4 vCPUs (Intel Xeon).", "r²SCAN single point (16 atoms, 24 k-points, spin-polarised): 2.1 min on 4 vCPUs (Intel Xeon).", "r²SCAN single point, 2 runs (32 atoms, 75 k-points, spin-polarised, light settings): 73 s to 1.9 min each on 16 vCPUs (AMD EPYC).", "r²SCAN relaxation, 2 runs (spin-polarised): 27 s (16 atoms, 120 k-points, 6 steps) and 37 s (32 atoms, 72 k-points, 5 steps) on 16 vCPUs (AMD EPYC).", "r²SCAN single point (16 atoms, 135 k-points, light settings): 14 s on 4 vCPUs (AMD EPYC).", "r²SCAN single point, 19 runs (spin-polarised): from 7 s (16 atoms, 150 k-points, light settings) to 46 s (32 atoms, 150 k-points) on 16 vCPUs, summing to 6.5 min.", "r²SCAN single point with band energies (16 atoms, 300 k-points, bands at 170 k-points, spin-polarised): 67 s on 16 vCPUs (Intel Xeon).", "Together these used 3.3 vCPU-hours."]}}